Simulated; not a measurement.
{"formula": "La2Cu6P5", "space_group": "I4/mmm", "property": "Bader charges", "method": {"name": "r²SCAN, with Bader's analysis of the density", "program": "our DFT code", "known_error": "In our tests on over 100 crystals, our DFT code's and VASP's mean charges of an element differed by 0.01 e in the median, and by about 0.3 e at most, in perchlorates, where our DFT code's match a calculation with all the electrons."}, "notes": ["Sites are numbered by element in the order of the structure's list, and are given only where an element's atoms differ by 0.05 e or more.", "A Bader charge is not an oxidation state: in a salt it's usually smaller, and in an alloy it also counts how the atoms share the space.", "Our own script averages the atoms' charges, and gives any maximum of the density on a bond between two like atoms of a non-metal or metalloid to those atoms.", "Electrons between the atoms, as in an electride, count as an atom's unless the density has a maximum there."], "values": {"mean_charges_e": {"La": 1.63, "Cu": 0.26, "P": -0.96}, "charges_of_unlike_sites_e": {"Cu1": 0.21, "Cu2": 0.28, "P1": -0.67, "P2": -1.04, "P3": -1.03}, "mean_basin_volumes_Å3": {"La": 21.0, "Cu": 12.1, "P": 19.4}}, "structure": {"cell": {"a": 3.883, "c": 28.071}, "sites": [["La", "4e", 0, 0, 0.1496], ["Cu", "4d", 0, 0.5, 0.25], ["Cu", "8g", 0, 0.5, 0.0486], ["P", "2a", 0, 0, 0], ["P", "4e", 0, 0, 0.2973], ["P", "4e", 0, 0, 0.4057]], "relaxed_in": "r²SCAN", "starting_structure": "a calculated one, made by putting other elements into a structure from the Materials Project or the Crystallography Open Database and relaxing it with the learned potential PET-OMat"}, "ground_state": {"method": "r²SCAN", "program": "our DFT code", "energy_above_hull_meV_per_atom": 10, "magnetic_order": "none"}, "run_times": {"this_property": ["Our DFT code, r²SCAN single point with Bader charges (13 atoms, 484 k-points): 43 s on 4 vCPUs (AMD EPYC)."]}}